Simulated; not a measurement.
{"formula": "ScGa3", "space_group": "Pm-3m", "property": "surface energy and work function", "of": {"face": "(1 1 0)", "terminations": ["ScGa, with 2 Ga at 1.44 Å beneath it as cut", "2 Ga, with ScGa at 1.44 Å beneath it as cut"]}, "method": {"name": "r²SCAN on a slab", "program": "dft", "known_error": "In our r²SCAN tests, work functions were 0.2 eV too low on average and up to 0.7 (37 faces of 16 crystals), and five elements' mean surface energies within 21% of measurement; compounds' are untested."}, "notes": ["The surface stress is rough: in our test on one face of a metal, it went from 0.8 to 1.9 N/m with the mesh and the thickness.", "The cut breaks 25.6 Ga–Ga (2.88 Å) and 25.6 Sc–Ga (2.88 Å) bonds per nm², for the two new faces together.", "The slab's two sides differ, so its energy and stress are their means, and any pair of numbers is in the order of the terminations.", "The slab is bare and stoichiometric. A learned potential (PET-OMat) chose its cut and starting positions, from which r²SCAN relaxed it, with its middle held. A reconstruction may have been missed, and no other thickness was tried."], "structure": {"cell": {"a": 4.073}, "sites": [["Sc", "1a", 0, 0, 0], ["Ga", "3c", 0, 0.5, 0.5]], "relaxed_in": "r²SCAN", "starting_structure": "a measured one from the Crystallography Open Database", "slab": {"atoms": 20, "thickness_A": 14.4, "surface_cell": {"a": 4.07, "b": 5.76, "gamma": 90.0}}}, "values": {"mean_surface_energy_J_per_m2": 1.14, "work_function_eV": [3.65, 4.21], "mean_tensile_surface_stress_averaged_over_directions_N_per_m": 1.7, "outer_atoms_move_out_from_slab_middle_A": [{"Sc": -0.12, "Ga": 0.1}, {"Ga": -0.03}]}, "ground_state": {"method": "r²SCAN", "program": "dft", "energy_above_hull_meV_per_atom": 0, "magnetic_order": "none"}, "notes_on_the_results": {"notes": ["Another cut of this face gives 1.07 J/m²."]}, "run_times": {"this_property": ["The learned potential PET-OMat, first guess at the structure, which DFT may not use (4 atoms): 8 s on 4 vCPUs (AMD EPYC).", "The learned potential PET-OMat, screening and relaxations of candidate slabs, 3 runs (at most 112 atoms): from 32 s (1 face) to 83 s (8 faces) on 16 vCPUs (AMD EPYC), summing to 2.6 min.", "r²SCAN relaxation in a fixed cell, 4 runs (cell with vacuum): from 14 s (28 atoms, 49 k-points, 5 steps) to 44 s (40 atoms, 35 k-points, 6 steps) on 16 vCPUs (AMD EPYC), summing to 92 s.", "r²SCAN single point, 3 runs (cell with vacuum): from 13 s (28 atoms, 100 k-points) to 43 s (40 atoms, 70 k-points) on 16 vCPUs (AMD EPYC), summing to 87 s.", "r²SCAN single point, 5 runs: from 9 s (4 atoms, 3,136 k-points) to 36 s (8 atoms, 1,610 k-points) on 4 vCPUs (AMD EPYC), summing to 1.9 min.", "Together these used 98 vCPU-minutes.", "These runs were for 4 cuts of its faces together."]}}